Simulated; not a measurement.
{"formula": "HfTi3N4", "space_group": "Pm-3m", "property": "Raman spectrum", "method": {"name": "harmonic modes at Γ, from force constants by perturbation theory in r²SCAN", "program": "The DFT code, with our own scripts for the modes and their symmetries", "known_error": "In our tests on 8 metals, half of 23 measured Raman lines were met within 2.1%, but three were 13 to 15% off."}, "notes": ["The k-points can move a metal's low modes far: in our tests a denser mesh raised one by half in one metal, and made a large imaginary one real in another.", "The values leave out spin–orbit coupling."], "caution": "The crystal's structure or ground state is in some doubt; see the notes after the results.", "structure": {"cell": {"a": 4.325}, "sites": [["Hf", "1a", 0, 0, 0], ["Ti", "3c", 0, 0.5, 0.5], ["N", "1b", 0.5, 0.5, 0.5], ["N", "3d", 0.5, 0, 0]], "relaxed_in": "r²SCAN", "starting_structure": "an ordered model of a disordered alloy, made by putting other elements into a structure from the Materials Project or the Crystallography Open Database and relaxing it with the learned potential PET-OMat"}, "values": {"lines_allowed_by_symmetry": 0, "strongest_line_cm-1": null, "strongest_line_percent_of_area": null, "strongest_line_efficiency_1e-9_per_cm_per_sr": 0, "total_efficiency_1e-9_per_cm_per_sr": 0, "lines": [], "optical_modes_by_where_symmetry_allows_them": {"infrared": "5T1u", "neither Raman nor infrared": "2T2u"}}, "ground_state": {"method": "r²SCAN", "program": "dft", "energy_above_hull_meV_per_atom": 37, "magnetic_order": "none"}, "notes_on_the_results": {"notes": ["There is no first-order Raman line. Weaker scattering by pairs of phonons isn't calculated.", "A separate calculation of its harmonic spectrum, by frozen waves, found no imaginary mode at its own wavevectors.", "The remaining notes are on the crystal's structure and ground state.", "Another structure of this formula, one from Alexandria in space group Cmmm, lies 6 meV per atom below the crystal."]}, "run_times": {"this_property": ["r²SCAN DFPT Γ-point phonons with their ground state (8 atoms, 1,024 k-points): 2.6 min on 16 vCPUs (AMD EPYC)."]}}